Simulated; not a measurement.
{"title": "Selective deposition: a molecule's loss from a full layer of benzaldehyde on bare W(110), by H₂O [water]", "notation": "A star marks what is bound to the surface. Where an atom or a bond is called the face's, it may be the layer's.", "scope": "Only a few sorts of loss were searched, and “the by-product” is whatever leaves the layer. The co-reactant has to react within the layer. Any that splits elsewhere on the metal and diffuses in is left out. No other isomer of what leaves was searched.", "series": [{"series": "Selective deposition: a molecule's loss from a layer of benzaldehyde on each surface, by H₂O [water]", "what_changes": "the surface"}, {"series": "Selective deposition: a molecule's loss from a layer of each inhibitor on bare W(110), by H₂O [water]", "what_changes": "the inhibitor"}, {"series": "Selective deposition: a molecule's loss from a layer of benzaldehyde on bare W(110), by each co-reactant", "what_changes": "the co-reactant"}], "method": {"slab": "The slab was cut from the bulk crystal, with 4 atomic layers. The lowest 2 are held at the bulk's places. Its pattern was then repeated in a wider cell. It carries a layer of C₇H₅O from benzaldehyde, held by O–W and C–W bonds (benzaldehyde → C₇H₅O* + ½ H₂), with 3 in the cell, or 2.0 per nm². Learned potentials proposed that packing, and it's full by our own criterion. For each sort of loss up to three molecules were tried, from the half that the potential finds better held (or the nearest pairs, for a disulfide), and the easiest is given. A weaker one may go sooner, and the last ones later. For this record DFT relaxed all but the 42 held atoms of the slab's 123 (W₈₄C₂₁H₁₅O₃), in a periodic cell of 12.94 by 12.94 Å at 118° (1.48 nm²) that is 25 Å high.", "dft": "Plane-wave PAW DFT, with a cutoff of 540 eV (around which the plane waves fade out), a 2×2 mesh of k-points shifted from Γ by 0.5 and 0.5 of a step, Gaussian smearing of 0.2 eV and a dipole correction. Each gas is one molecule in a box, at the same cutoff. Structures were converged on r²SCAN+rVV10's own forces, to 0.03 eV/Å unless a doubt says otherwise, by our optimiser, in which a learned potential only chooses the next point. Each energy is then a single point with a search for lower electronic states, magnetic ones included. The values in optB88-vdW, rev-vdW-DF2 and RPBE are such single points on r²SCAN+rVV10's structures, and not those methods' own minima or saddles. RPBE has no dispersion term, so can put a state that dispersion binds, as it does a large adsorbed molecule, far too high.", "search_for_poses": "The bound state is the lowest unreacted one that the searches for reactions met, so only places near the reacting sites were tried.", "search_for_reactions": "The sorts of reaction were chosen by rule, from the molecule's groups and the face's sites. Each was searched with the potential PET-MAD (PET-MAD-S 1.6, learned from r²SCAN without spin), with D3(BJ) added, from many docked starts at a few sites of each kind, by climbing from half-made bonds and by driving them. DFT followed the likeliest paths of the likeliest sorts, going by their tops and by how firmly their products are held. A product is its own path's, and a lower one may lie at another site. A saddle has a negative curvature in DFT, and was followed down on both sides. No barrier was searched for between the gas, the bound state and a path's own start. A lower path, or another reaction altogether, may exist.", "warnings": "The optimiser's points go through the program's interface for dynamics, which can warn of a trajectory's energy whenever the search jumps to an unrelated structure. A real change of electronic state at a given structure shows against its single point, and is then listed as a doubt.", "states": "All of these are r²SCAN+rVV10's, unless a key names another method. An atom's number is its place in the cell, and a bonded neighbour is any atom within about 1.3 times the sum of the covalent radii, which at a saddle can be a mere contact. Energies count from the surface before the step, with any arriving gas far away. An imaginary wavenumber is from DFT's curvature along a direction that the optimiser's model gave, so its size is a lower limit. Where a molecule has no bound empty level, its LUMO is a state of its box. A d band's centre is taken from 10 eV below the Fermi level to 5 eV above. The dipole is the whole cell's, and is positive where its positive end is on top. Lists of vibrations hold the other atoms still, and so can give a smaller imaginary one. Positions are those of the molecule and the atoms that hold it, with the vacuum along +z."}, "known_errors": ["This method's transition states missed our check against measurements: r²SCAN+rVV10 put 18 of 19, mostly of small molecules on silicon and metals, lower against the gas than experiments do, and was off by 0.38 eV on average (76% of their mean size, or 3.7 decades in a rate at 250 °C), and rev-vdW-DF2 by 0.30 eV (59%). A second check judged r²SCAN+rVV10's mean errors by pass marks that we fixed beforehand. Its measurements are mostly of small molecules, and its desorptions mostly of weakly bound ones, near 200 K. The 55 free-energy barriers to desorption from metals were 22% off, mostly too high, which passes, but is no better than guessing one value for all (rev-vdW-DF2 was 30% off, mostly too low, and misses). Without Au and Ag r²SCAN+rVV10's error is 32%, which would miss. The 31 on bare oxides and graphite were 18% off, which passes (rev-vdW-DF2 was 29% off, and misses). The 20 prefactors of desorption were 1.5 decades off, mostly too high, which only just passes, but is no better than guessing one value for all. The 16 free-energy barriers to a first reaction on metals were 26% off, mostly too low, which misses (rev-vdW-DF2 was 26% off, mostly too low, and misses). The 14 free-energy barriers to a layer's decomposition on metals were 51% off, mostly too high, which misses, and is no better than guessing one value for all (rev-vdW-DF2 was 50% off, and misses). The worst was four times too high, in a perfect layer that left its fragments no free site, and 3 more layers gave no value. The 10 chances that a precursor reacts at a collision were 4.2 decades off, too high in 8, which misses, and is no better than guessing one value for all (rev-vdW-DF2 was 4.0 decades off, too high in 8, and misses). About half of those references are our estimates from the dose that saturates a face, whereas the calculation is for its best site. The 12 chances that H₂ or CH₄ reacts at a collision with a metal were 1.6 decades off, too high in 12, which passes (rev-vdW-DF2 was 1.0 decades off, too high in 10, and passes). The 43 full layers' densities were 27% off, which misses. On metals the outcome was right for 42 of 43 molecules that react on heating, and 18 of 27 that leave whole, which misses. Another 5 of its slowest cases hadn't ended. No rate was checked for a precursor of Mo, Ru or Hf, on a native oxide, or for any precursor on a layer.", "Outside the rates, energies are electronic ones, extrapolated to no smearing, with no zero-point, thermal or entropy terms and no spin–orbit coupling. They hold for this slab and coverage, and the slab's size wasn't varied for this case.", "The layer is one small, perfect patch, and its neighbours' rearranging adds noise to every energy. A molecule beside a gap, a step or an earlier loss may go much sooner. One that has made further bonds to the face or to its neighbours, which this layer leaves out, may go much later.", "These are calculated steps on ideal slabs, and no forecast of whether or where a film grows, even where the methods agree. A rule that we built on such steps called 22 of 50 published cases of selective deposition rightly (44%), where always saying “no selectivity” gets 25."], "doubts": ["Some of these results are doubtful; see the notes after them."], "binding": {"value": {"quantity": "adsorption energy, which is negative where it binds. With its sign turned it's the barrier to desorption, if none lies in the way of adsorption", "eV": {"r²SCAN+rVV10": -0.55, "optB88-vdW": -0.33, "rev-vdW-DF2": -0.35, "RPBE": 0.32}, "agreement": "The slab's 3 methods with dispersion agree on the sign, and span 0.22 eV, or 40% of r²SCAN+rVV10's value. RPBE, without dispersion, has the opposite sign to r²SCAN+rVV10."}, "held_by": "1 bond between its O and the face's W", "shortest_distances_Å": {"its O to the face's W": 2.32}, "states": {"the surface alone": {"bonded_neighbours_Å": {"W74": "10 W at 2.62 to 3.19"}, "bader_charges_e": {"W74": -0.01}, "work_function_eV": 3.84, "d_band_centres_from_the_fermi_level_eV": {"W74": -0.26}, "dipole_e_Å": 0.99}, "the free molecule": {"bonded_neighbours_Å": {"O124": "H125 0.96, H126 0.96", "H125": "O124 0.96"}, "bader_charges_e": {"O124": -1.13, "H125": 0.57}, "homo_lumo_gap_eV": {"r²SCAN+rVV10": 7.22}}, "the bound molecule": {"bonded_neighbours_Å": {"W74": "O124 2.32, 10 W at 2.65 to 3.21", "O124": "H126 0.97, H125 0.98, W74 2.32", "H125": "O124 0.98"}, "bader_charges_e": {"W74": 0.22, "O124": -1.21, "H125": 0.6, "sum over the atoms from the gas": -0.01}, "work_function_eV": 3.68, "dipole_e_Å": 1.12}}, "vibrations": {"method": "r²SCAN+rVV10, harmonic, with imaginary wavenumbers written as negative", "moving_atoms": "H3O", "zero_point_energy_less_the_reactants_eV": 0.1, "wavenumbers_per_cm": [3724, 3447, 3095, 1579, 1198, 826, 612, 501, 360, 265, 238, 173]}, "positions_Å": "W74 -5.58 6.05 12.69; O124 -5.39 6.20 15.01; H125 -4.58 6.75 15.02; H126 -6.12 6.78 15.28"}, "reactions": [{"sort": "the group's replacement by the co-reactant", "equation": "C₇H₅O* + H₂O → benzaldehyde + OH*", "reacting_bonds": {"where_the_path's_search_began": "at a W atom bonded to one C and ten W, for the second molecule that was tried", "bonds_to_form": ["H125–C86"], "bonds_to_break": ["O124–H125"], "pairs_that_the_search_drew_together": ["O124–W78"], "bonds_free_to_break_or_stay": ["O85–W66", "C86–W66", "C86–W78", "C86–W83", "C87–W83", "C88–W67", "C88–W83", "C88–W84", "C89–W84", "C90–W80", "C90–W84", "C91–W80", "C92–W79", "C92–W83"]}, "outcome": "One saddle was found on the path. The product has a lower form, which a learned potential found and DFT relaxed, and the way to it wasn't calculated.", "values": [{"quantity": "barrier, from the bound molecule to the highest saddle", "eV": {"r²SCAN+rVV10": 0.5, "optB88-vdW": 0.39, "rev-vdW-DF2": 0.39, "RPBE": 0.42}, "agreement": "The slab's 3 methods with dispersion span 0.11 eV, or 22% of r²SCAN+rVV10's value."}, {"quantity": "energy of the highest saddle, from the reactants apart", "eV": {"r²SCAN+rVV10": -0.05, "optB88-vdW": 0.06, "rev-vdW-DF2": 0.04, "RPBE": 0.74}, "agreement": "The slab's 3 methods with dispersion disagree on the sign, and span 0.11 eV, about a value near zero. RPBE, without dispersion, has the opposite sign to r²SCAN+rVV10."}, {"quantity": "reaction energy with all the products on the surface, from the reactants apart", "eV": {"r²SCAN+rVV10": -1.51, "optB88-vdW": -1.24, "rev-vdW-DF2": -1.25, "RPBE": -0.52}, "agreement": "The slab's 3 methods with dispersion agree on the sign, and span 0.27 eV, or 18% of r²SCAN+rVV10's value. RPBE, without dispersion, has the same sign as r²SCAN+rVV10."}, {"quantity": "reaction energy with the by-product in the gas, from the reactants apart", "eV": {"r²SCAN+rVV10": 3.34, "optB88-vdW": 2.79, "rev-vdW-DF2": 3.07, "RPBE": 1.33}, "agreement": "The slab's 3 methods with dispersion agree on the sign, and span 0.55 eV, or 16% of r²SCAN+rVV10's value. RPBE, without dispersion, has the same sign as r²SCAN+rVV10."}, {"quantity": "the same, with the product in its settled form", "eV": {"r²SCAN+rVV10": 3.01, "optB88-vdW": 2.49, "rev-vdW-DF2": 2.75, "RPBE": 1.04}, "agreement": "The slab's 3 methods with dispersion agree on the sign, and span 0.52 eV, or 17% of r²SCAN+rVV10's value. RPBE, without dispersion, has the same sign as r²SCAN+rVV10."}, {"quantity": "desorption energy of the by-product, which includes the surface's relaxation afterwards, with no barrier searched for", "eV": {"r²SCAN+rVV10": 4.85, "optB88-vdW": 4.03, "rev-vdW-DF2": 4.32, "RPBE": 1.85}, "agreement": "The slab's 3 methods with dispersion agree on the sign, and span 0.82 eV, or 17% of r²SCAN+rVV10's value. RPBE, without dispersion, has the same sign as r²SCAN+rVV10."}], "states": [{"state": "the path's start", "is": "a minimum", "energy_eV": -0.55, "lengths_Å": {"H125–C86": 2.65, "O124–H125": 0.98, "O124–W78": 3.39, "O85–W66": 1.99, "C86–W66": 2.52, "C86–W78": 2.17, "C86–W83": 2.36, "C87–W83": 2.15, "C88–W67": 2.75, "C88–W83": 2.39, "C88–W84": 2.68, "C89–W84": 2.21, "C90–W80": 2.59, "C90–W84": 2.59, "C91–W80": 2.25, "C92–W79": 2.41, "C92–W83": 2.4}, "bonded_neighbours_Å": {"W66": "O85 1.99, C86 2.52, 10 W at 2.67 to 3.22", "W67": "10 W at 2.60 to 3.17", "W78": "C86 2.17, 10 W at 2.65 to 3.15", "W79": "C92 2.41, 10 W at 2.64 to 3.15", "W80": "C91 2.25, C90 2.59, 10 W at 2.71 to 3.21", "W83": "C87 2.15, C86 2.36, C88 2.39, C92 2.40, 10 W at 2.68 to 3.13", "W84": "C89 2.21, C90 2.59, C88 2.68, 10 W at 2.71 to 3.23", "O85": "C86 1.38, W66 1.99", "C86": "O85 1.38, C87 1.49, W78 2.17, W83 2.36, W66 2.52", "C87": "C88 1.46, C92 1.47, C86 1.49, W83 2.15", "C88": "H93 1.10, C87 1.46, C89 1.48, W83 2.39, W84 2.68", "C89": "H94 1.08, C90 1.45, C88 1.48, W84 2.21", "C90": "H95 1.08, C91 1.44, C89 1.45, W84 2.59, W80 2.59", "C91": "H96 1.09, C90 1.44, C92 1.47, W80 2.25", "C92": "H97 1.11, C87 1.47, C91 1.47, W83 2.40, W79 2.41", "O124": "H126 0.97, H125 0.98, W74 2.32", "H125": "O124 0.98"}, "bader_charges_e": {"W66": 0.52, "W67": 0.09, "W78": 0.33, "W79": 0.14, "W80": 0.33, "W83": 0.4, "W84": 0.35, "O85": -1.12, "C86": 0.01, "C87": -0.19, "C88": -0.25, "C89": -0.21, "C90": -0.18, "C91": -0.2, "C92": -0.31, "O124": -1.21, "H125": 0.6, "sum over the atoms from the gas": -0.01}, "work_function_eV": 3.68, "dipole_e_Å": 1.12, "other_bonds_since_the_reactants": "W74–O124 and W76–C115 formed, and W76–C112 parted"}, {"state": "the saddle", "is": "a saddle", "energy_eV": -0.05, "lengths_Å": {"H125–C86": 1.56, "O124–H125": 1.26, "O124–W78": 2.9, "O85–W66": 2.01, "C86–W66": 2.62, "C86–W78": 2.24, "C86–W83": 2.36, "C87–W83": 2.15, "C88–W67": 2.79, "C88–W83": 2.39, "C88–W84": 2.7, "C89–W84": 2.21, "C90–W80": 2.59, "C90–W84": 2.59, "C91–W80": 2.23, "C92–W79": 2.42, "C92–W83": 2.42}, "angles_deg": {"O124–H125–C86": 167, "W66–C86–H125": 130, "W78–C86–H125": 70, "W83–C86–H125": 115}, "imaginary_wavenumber_per_cm": 1470, "bonded_neighbours_Å": {"W66": "O85 2.01, C86 2.62, 10 W at 2.67 to 3.24", "W67": "10 W at 2.60 to 3.16", "W78": "C86 2.24, 10 W at 2.62 to 3.19", "W79": "C92 2.42, 10 W at 2.60 to 3.19", "W80": "C91 2.23, C90 2.59, 10 W at 2.71 to 3.22", "W83": "C87 2.15, C86 2.36, C88 2.39, C92 2.42, 10 W at 2.70 to 3.12", "W84": "C89 2.21, C90 2.59, 10 W at 2.71 to 3.23", "O85": "C86 1.39, W66 2.01", "C86": "O85 1.39, C87 1.48, W78 2.24, W83 2.36, W66 2.62", "C87": "C88 1.46, C92 1.47, C86 1.48, W83 2.15", "C88": "H93 1.10, C87 1.46, C89 1.48, W83 2.39", "C89": "H94 1.08, C90 1.45, C88 1.48, W84 2.21", "C90": "H95 1.08, C91 1.44, C89 1.45, W84 2.59, W80 2.59", "C91": "H96 1.09, C90 1.44, C92 1.47, W80 2.23", "C92": "H97 1.11, C87 1.47, C91 1.47, W79 2.42, W83 2.42", "O124": "H126 0.97, H125 1.26, W74 2.26", "H125": "O124 1.26"}, "bader_charges_e": {"W66": 0.5, "W67": 0.08, "W78": 0.29, "W79": 0.14, "W80": 0.35, "W83": 0.4, "W84": 0.34, "O85": -1.11, "C86": 0.0, "C87": -0.18, "C88": -0.24, "C89": -0.21, "C90": -0.18, "C91": -0.21, "C92": -0.31, "O124": -1.18, "H125": 0.43}, "work_function_eV": 3.71, "dipole_e_Å": 1.09, "other_bonds_since_the_reactants": "W74–O124 and W76–C115 formed, and W76–C112 parted"}, {"state": "the path's end", "is": "a minimum", "energy_eV": -1.51, "lengths_Å": {"H125–C86": 1.13, "O124–H125": 2.78, "O124–W78": 3.34, "O85–W66": 2.01, "C86–W66": 2.48, "C86–W78": 2.42, "C86–W83": 2.4, "C87–W83": 2.15, "C88–W67": 2.76, "C88–W83": 2.4, "C88–W84": 2.66, "C89–W84": 2.19, "C90–W80": 2.53, "C90–W84": 2.61, "C91–W80": 2.3, "C92–W79": 2.46, "C92–W83": 2.4}, "bonded_neighbours_Å": {"W66": "O85 2.01, C86 2.48, 10 W at 2.67 to 3.22", "W67": "10 W at 2.58 to 3.15", "W78": "C86 2.42, 10 W at 2.62 to 3.18", "W79": "C92 2.46, 10 W at 2.64 to 3.18", "W80": "C91 2.30, C90 2.53, 10 W at 2.69 to 3.19", "W83": "C87 2.15, C92 2.40, C86 2.40, C88 2.40, 10 W at 2.71 to 3.14", "W84": "C89 2.19, C90 2.61, C88 2.66, 10 W at 2.72 to 3.20", "O85": "C86 1.37, W66 2.01", "C86": "H125 1.13, O85 1.37, C87 1.48, W83 2.40, W78 2.42, W66 2.48", "C87": "C88 1.45, C92 1.46, C86 1.48, W83 2.15", "C88": "H93 1.10, C87 1.45, C89 1.47, W83 2.40, W84 2.66", "C89": "H94 1.08, C90 1.46, C88 1.47, W84 2.19", "C90": "H95 1.08, C91 1.43, C89 1.46, W80 2.53, W84 2.61", "C91": "H96 1.09, C90 1.43, C92 1.47, W80 2.30", "C92": "H97 1.10, C87 1.46, C91 1.47, W83 2.40, W79 2.46", "O124": "H126 0.96, W74 1.95", "H125": "C86 1.13"}, "bader_charges_e": {"W66": 0.5, "W67": 0.1, "W78": 0.15, "W79": 0.15, "W80": 0.29, "W83": 0.37, "W84": 0.37, "O85": -1.12, "C86": 0.25, "C87": -0.17, "C88": -0.24, "C89": -0.22, "C90": -0.19, "C91": -0.2, "C92": -0.29, "O124": -1.17, "H125": 0.01}, "work_function_eV": 3.7, "dipole_e_Å": 1.1, "other_bonds_since_the_reactants": "W74–O124 and W76–C115 formed, and W76–C112 parted"}, {"state": "the surface after the step", "is": "a minimum", "lengths_Å": {"O124–W78": 3.13}, "bonded_neighbours_Å": {"W66": "10 W at 2.64 to 3.14", "W67": "10 W at 2.61 to 3.13", "W78": "10 W at 2.65 to 3.18", "W79": "10 W at 2.63 to 3.18", "W80": "10 W at 2.64 to 3.13", "W83": "10 W at 2.69 to 3.14", "W84": "10 W at 2.61 to 3.13", "O124": "H126 0.96, W74 1.97"}, "bader_charges_e": {"W66": -0.03, "W67": -0.03, "W78": -0.02, "W79": -0.07, "W80": -0.04, "W83": -0.08, "W84": -0.03, "O124": -1.18}, "work_function_eV": 3.93, "dipole_e_Å": 0.91, "other_bonds_since_the_reactants": "W65–C104, W74–O124 and W76–C115 formed"}, {"state": "the leaving gas", "is": "a molecule of C₇H₆O", "lengths_Å": {"H125–C86": 1.11}, "bonded_neighbours_Å": {"O85": "C86 1.21", "C86": "H125 1.11, O85 1.21, C87 1.47", "C87": "C92 1.39, C88 1.40, C86 1.47", "C88": "H93 1.08, C89 1.38, C87 1.40", "C89": "H94 1.08, C88 1.38, C90 1.39", "C90": "H95 1.08, C91 1.39, C89 1.39", "C91": "H96 1.08, C92 1.39, C90 1.39", "C92": "H97 1.09, C91 1.39, C87 1.39", "H125": "C86 1.11"}, "bader_charges_e": {"O85": -1.16, "C86": 1.07, "C87": -0.03, "C88": 0.0, "C89": 0.0, "C90": -0.01, "C91": 0.0, "C92": -0.02, "H125": 0.0}, "homo_lumo_gap_eV": {"r²SCAN+rVV10": 3.5}}, {"state": "the settled product", "bonded_neighbours_Å": {"W66": "10 W at 2.63 to 3.15", "W67": "10 W at 2.61 to 3.14", "W78": "O124 2.18, 10 W at 2.69 to 3.19", "W79": "10 W at 2.60 to 3.19", "W80": "10 W at 2.65 to 3.13", "W83": "10 W at 2.69 to 3.15", "W84": "10 W at 2.61 to 3.13", "O124": "H126 0.97, W74 2.14, W78 2.18"}, "bader_charges_e": {"W66": -0.04, "W67": -0.03, "W78": 0.24, "W79": -0.09, "W80": -0.03, "W83": -0.09, "W84": -0.03, "O124": -1.23}, "work_function_eV": 3.88, "dipole_e_Å": 0.95}], "vibrations_at_its_top": {"method": "r²SCAN+rVV10, harmonic, with imaginary wavenumbers written as negative", "moving_atoms": "C7H8O2", "zero_point_energy_less_the_reactants_eV": -0.05, "wavenumbers_per_cm": [3730, 3163, 3131, 3122, 3046, 2967, 2864, 1446, 1412, 1365, 1331, 1327, 1295, 1249, 1214, 1184, 1128, 1113, 1075, 1023, 993, 963, 932, 908, 900, 889, 883, 808, 751, 725, 718, 677, 612, 589, 560, 536, 512, 473, 424, 405, 346, 339, 333, 291, 281, 262, 232, 181, 173, 139, -1474]}, "positions_Å": {"the saddle": "W66 -0.65 8.23 12.78; W67 -0.81 10.98 12.57; W74 -5.56 6.07 12.75; W78 -3.14 7.07 12.55; W79 -5.86 8.73 12.55; W80 -5.93 11.49 12.71; W83 -3.31 9.82 12.62; W84 -3.40 12.57 12.74; O85 -1.38 8.28 14.65; C86 -2.74 8.33 14.36; C87 -3.40 9.60 14.76; C88 -2.65 10.85 14.67; C89 -3.30 12.15 14.91; C90 -4.75 12.18 14.91; C91 -5.55 10.99 14.84; C92 -4.84 9.75 14.50; H93 -1.59 10.79 14.95; H94 -2.79 12.88 15.53; H95 -5.20 13.08 15.33; H96 -6.43 10.91 15.47; H97 -5.45 8.85 14.71; O124 -4.84 6.55 14.83; H125 -3.81 7.25 14.70; H126 -5.46 6.97 15.44", "the surface after the step": "W66 -0.63 8.21 12.60; W67 -0.83 10.94 12.59; W74 -5.60 6.04 12.78; W78 -3.08 7.11 12.60; W79 -5.80 8.76 12.57; W80 -5.95 11.44 12.60; W83 -3.31 9.80 12.64; W84 -3.44 12.52 12.59; O124 -5.25 6.32 14.70; H126 -5.30 7.19 15.10"}}], "notes_on_the_results": {"doubts": ["The layer is crowded, in that its weakest molecule gains 0.3 eV less than a lone one in r²SCAN+rVV10. Any one molecule's loss can relieve that, so a fast loss may only thin the layer.", "The face has rearranged under the bound molecule, in that 1 of its W–C bonds parted. The binding includes that, and no barrier to it was searched for."]}, "run_times": ["r²SCAN+rVV10 relaxation, with the learned potential PET-MAD choosing the steps, 10 runs (112 to 126 atoms): 141 to 722 s each on 16 vCPUs (AMD EPYC, Intel Xeon).", "r²SCAN+rVV10 single point, with a search for lower electronic states, 16 runs (112 to 126 atoms): 672 to 5,552 s each on 16 vCPUs (AMD EPYC, Intel Xeon).", "r²SCAN+rVV10 relaxation of a molecule in the DFT code, with the learned potential PET-MAD choosing the steps, 3 runs (3 to 14 atoms): 14 to 38 s each on 8 vCPUs (AMD EPYC, Intel Xeon).", "r²SCAN+rVV10 single point of a molecule in the DFT code, with a search for lower electronic states, 3 runs (3 to 14 atoms): 15 to 75 s each on 8 vCPUs (AMD EPYC, Intel Xeon).", "search for the step's paths with the learned potential PET-MAD and D3(BJ) (126 atoms): 1,623 s on 32 vCPUs (AMD EPYC).", "r²SCAN+rVV10 search for saddles and their ends in the DFT code, with the learned potential PET-MAD choosing the steps, 2 runs (126 atoms): 2,412 to 6,447 s each on 16 vCPUs (AMD EPYC, Intel Xeon).", "anneals by molecular dynamics, and relaxations with a learned potential, and not DFT, 2 runs (112 atoms): 17 to 53 s each on one shared H100.", "rev-vdW-DF2 single point, with a search for lower electronic states, 3 runs (112 to 123 atoms): 348 to 1,268 s each on 16 vCPUs (AMD EPYC, Intel Xeon).", "optB88-vdW single point, with a search for lower electronic states, 3 runs (112 to 123 atoms): 371 to 1,572 s each on 16 vCPUs (AMD EPYC, Intel Xeon).", "RPBE single point, with a search for lower electronic states, 3 runs (112 to 123 atoms): 454 to 932 s each on 16 vCPUs (AMD EPYC, Intel Xeon).", "rev-vdW-DF2 single point of a molecule in the DFT code, with a search for lower electronic states, 3 runs (3 to 14 atoms): 9 to 49 s each on 8 vCPUs (AMD EPYC, Intel Xeon).", "optB88-vdW single point of a molecule in the DFT code, with a search for lower electronic states, 3 runs (3 to 14 atoms): 16 to 50 s each on 8 vCPUs (AMD EPYC, Intel Xeon).", "RPBE single point of a molecule in the DFT code, with a search for lower electronic states, 3 runs (3 to 14 atoms): 6 to 31 s each on 8 vCPUs (AMD EPYC, Intel Xeon).", "rev-vdW-DF2 single points on 4 structures in the DFT code, with a search for lower electronic states, 2 runs (126 atoms): 1,527 to 5,145 s each on 16 vCPUs (AMD EPYC, Intel Xeon).", "optB88-vdW single points on 4 structures in the DFT code, with a search for lower electronic states, 2 runs (126 atoms): 3,044 to 5,514 s each on 16 vCPUs (Intel Xeon).", "RPBE single points on 4 structures in the DFT code, with a search for lower electronic states, 2 runs (126 atoms): 4,829 to 5,146 s each on 16 vCPUs (Intel Xeon).", "r²SCAN+rVV10 force constants by finite differences in the DFT code, 10 runs (112 to 126 atoms): 904 to 7,818 s each on 16 vCPUs (AMD EPYC, Intel Xeon).", "r²SCAN+rVV10 force constants by finite differences in the DFT code, 2 runs (3 to 14 atoms): 57 to 545 s each on 8 vCPUs (AMD EPYC)."]}